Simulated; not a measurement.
{"formula": "Ba2LaSbO6", "space_group": "R-3", "property": "point defect", "of": {"defect": "Mg on La's site"}, "method": {"name": "r²SCAN supercell at one k-point, searched from several starting structures in PBEsol, relaxed in VASP, given its energies by single points in our DFT code, corrected for its size, and set against HSE06's band edges", "program": "VASP 6.6.1 for the supercells' structures, with our DFT code for their energies, our DFT code for the band edges and the permittivity, and pydefect 0.10.1 for the correction", "known_error": "Twenty-four acceptors' levels were 0.26 eV from measured ones on average, and mostly too deep, and localised holes were up to 0.8 eV too deep; formation energies were 0.5 eV off for Schottky and Frenkel pairs, nearly all in halides, and a like calculation of neutral oxygen vacancies was 0.8 eV off. All those tests but the oxygen vacancies' had VASP's energies for the supercells, and not our DFT code's. The cells weren't relaxed again in our DFT code, which would usually change the energies only slightly. A capture's relaxation and emission peak are more sensitive to that."}, "notes": ["Charges from +3 to −1 were calculated, in a supercell of 60 atoms whose images lie 10.5 Å apart. There, at one mean-value k-point, away from Γ, VASP relaxed 15 defect structures with PBEsol, and then, with r²SCAN, the best at each charge that the defect held. A relaxation stops, often at its first step in the second functional, once it is predicted to gain under 4 meV more in the first or 8 meV in the second, and that gain is counted. One that runs out of steps may have up to 50 meV left. The size correction (after Kumagai and Oba) uses a static permittivity of 20 to 27 by axis.", "The remaining notes are on the crystal's structure and ground state.", "The gap in r²SCAN is typically 20 to 30% too narrow, by our tests."], "caution": "Some of these results are doubtful; see the notes after them.", "values": {"host_band_gap_eV": 5.85, "stable_charges": null, "transition_levels": [{"charges": "+2/+1", "above_valence_band_eV": null, "below_conduction_band_eV": null}, {"charges": "+1/0", "above_valence_band_eV": null, "below_conduction_band_eV": null}, {"charges": "0/-1", "above_valence_band_eV": 1.05, "below_conduction_band_eV": 4.8, "kind": "hole localised at the defect"}], "formation_energy_with_fermi_level_at_valence_band_top_eV": {"+3": null, "+2": null, "+1": null, "0": 1.43, "-1": 2.48}, "formation_energy_with_fermi_level_in_mid_gap_eV": -0.45, "growth_for_these_energies": {"favours_the_defect": "most", "chemical_potentials_from_elements_at_0_K_eV": {"Mg": -4.85, "La": -8.2}, "in_equilibrium_with": ["O₂ gas at 1000 K and 1 bar", "solid Ba₅Sb₂O₁₀ (structure by analogy)", "solid MgO from the Materials Project", "solid Ba₃MgSb₂O₉ from the Materials Project"]}, "unpaired_electrons": {"+2": null, "+1": 0, "0": 1, "-1": 0}, "capture_of_a_carrier": {"charge_before": 0, "captures": "electron", "zero_phonon_line_eV": 4.81, "relaxation_energy_eV": 1.17, "mean_phonon_energy_meV": 47, "huang_rhys_factor": 24.6, "classical_barrier_to_nonradiative_capture_eV": 2.83, "emission_peak_if_radiative_eV": 3.64, "emission_width_at_300_K_eV": 0.65}}, "structure": {"cell": {"a": 6.14, "c": 14.852}, "sites": [["Ba", "6c", 0, 0, 0.2517], ["La", "3a", 0, 0, 0], ["Sb", "3b", 0, 0, 0.5], ["O", "18f", 0.031, 0.4669, 0.2441]], "relaxed_in": "r²SCAN", "starting_structure": "a calculated one from the Materials Project"}, "ground_state": {"method": "r²SCAN", "program": "our DFT code", "energy_above_hull_meV_per_atom": 0, "magnetic_order": "none"}, "notes_on_the_results": {"notes": ["Aligned by the mean electrostatic potential, HSE06's valence-band top lies 0.77 eV below r²SCAN's, and its conduction-band bottom 0.24 eV above r²SCAN's, whose gap is 4.85 eV with the supercell's settings. These values leave out spin–orbit coupling, which hardly changes the ground state's gap. Unless it is said below, a deep level stays put while those edges move, so its depth changes by that edge's shift.", "The formation energies and levels are from single points in our DFT code with r²SCAN, at the same k-point, on the structures that VASP relaxed: the perfect cell's and the defect's at charges of +3, +2, +1, 0 and −1, and also as the trapped hole distorts it. The elements' energies are our DFT code's too, as the chemical potentials are. The structures, the spins, the orbitals that decide which states count and the relaxation that follows a capture are VASP's. So are r²SCAN's own gap and band edges above, and the energy by which the perfect crystal traps a carrier, which therefore compares only roughly with the energies here.", "At the level (0/−1) the hole is localised on a single O (one with 4 Ba, 1 Mg and 1 Sb neighbours). Its energy is taken from the orbital that it empties, in the distorted cell with that orbital filled, since r²SCAN would spread it out, and moves with the valence-band top from r²SCAN to HSE06.", "At a charge of −1, it has 6 O at 2.21 to 2.25 Å, where La had 6 O at 2.37 Å. At a charge of +2, with one unpaired electron and 60% of the atoms' spin on four O, it has 5 O at 2.04 to 2.23 Å, where La had 6 O at 2.37 Å (of which 1 O is now 2.83 Å away), and lies 0.3 Å off the site, and 2 O atoms have moved 0.7 to 0.8 Å off their sites, and two O have formed a bond of 1.54 Å. At a charge of 0 the defect has the localised hole. 67% of its orbital is on one O, with 18% on another O nearby. The first O's bond to Sb, of 2.06 Å, lengthens by 0.07 Å, its bond to Mg, of 2.21 Å, lengthens by 0.08 Å, and its 4 bonds to Ba, of 2.77 to 3.08 Å, lengthen by between 0.05 and 0.16 Å. Farther out, one O at 2.84 Å moves most, by 0.33 Å inwards.", "At a charge of 0 the defect can capture an electron from the conduction-band bottom, which frees 4.81 eV. The atoms then move, by 3.7 amu^½ Å in mass-weighted distance, and give 1.17 eV to phonons, so the emission peaks at 3.64 eV. Of that relaxation, 0.37 eV is the correction for the cell's size, mostly for the ions' polarisation beyond it. The motion and its forces are only those within the cell. By the forces that set off that motion, the phonons' mean energy is 47 meV, and so the Huang–Rhys factor is 25. That makes the band 0.55 eV wide at half its height in the cold, and 0.65 eV at 300 K. The two states' parabolas cross 2.8 eV up, which is the classical barrier to capture without light. Any error in HSE06's gap passes into these energies. Stiff modes rule the phonons' mean energy, so the Huang–Rhys factor is a lower bound. The electron is taken from its band's edge, though by this method it first traps itself in this crystal, by 0.93 eV, which would lower the zero-phonon line by as much. In our tests in GaN, this method's emission peaks were 0.15 to 0.9 eV too low.", "Much of the conduction-band bottom lies on La, whose 4f levels r²SCAN misplaces, so the defect's levels are less sure than usual.", "The closed shell at a charge of +1 came out unstable beside a stable open one, from whose structure it wasn't started. So a lower form or spin of it may have been missed, and its energy and levels aren't settled. By this method a hole also traps itself in the perfect crystal, by 0.60 eV, so no more than the rest of its depth binds it to the defect.", "These numbers aren't settled, and are only for information. With the Fermi level at the valence-band top, the formation energy came out at 1.04 eV at a charge of +1.", "O₂ is taken as no richer than at 1000 K and 1 bar, and all else is at 0 K. With the Fermi level less than 3.38 eV below the conduction-band bottom its energy is below zero, so it would form until it had pushed the Fermi level back.", "At a charge of +3, where it isn't stable, the last carriers may be the band's own, which only so small a cell holds near the defect. Its structure at a charge of +1 isn't described here, and may differ by bonds that are broken or made. Only the nearest neighbours are listed, so longer bonds may be left out. HSE06 often makes so wide a gap too narrow, by a few tenths of an eV or, in the widest, by over 2 eV, so levels may lie further from one edge or both than is given, and one just inside the true gap may be missed. The edges' error also passes into the formation energies of charged states, and of those with a shallow or localised carrier.", "With two or more holes, this defect may have a lower structure than the search found, since two O atoms can then bond, and not every pair was tried. So the values that this is likeliest to change aren't given, and the others are for the structures that were found."]}, "run_times": {"this_property": ["Our DFT code, r²SCAN single point, 8 runs: from 7 s (10 atoms, 4×4×4 k-mesh) to 2.0 min (60 atoms, 1 k-point, spin-polarised, charged cell) on 4 vCPUs, summing to 7.9 min.", "Our DFT code, HSE06 single point with band energies (10 atoms, 3×3×3 k-mesh, bands at 1 k-point): 16 s on 16 vCPUs (AMD EPYC).", "Our DFT code, r²SCAN single point with band energies, 2 runs (10 atoms, 5×5×5 k-mesh): 8 s (bands at 16 k-points) and 10 s (bands at 4 k-points) on 4 vCPUs.", "Our DFT code, r²SCAN DFPT Γ-point phonons, permittivity and Born charges with their ground state (10 atoms, 4×4×4 k-mesh, further k-points of its own for the field's response): 22 s on 16 vCPUs (AMD EPYC).", "pydefect, finite-size charge corrections, 21 runs: 2 to 3 s each on 4 vCPUs, summing to 50 s.", "Its runs, timed or not, include those on the perfect crystal, and any on an element, but not those behind its hull of competing phases."]}}